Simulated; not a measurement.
{"formula": "CdIn2Te2Se2", "space_group": "P1", "property": "electric field gradients and quadrupole couplings", "method": {"name": "r²SCAN+rVV10", "program": "dft", "known_error": "In our tests on 74 crystals, 83 quadrupole couplings of various elements lay typically 10% from the measured ones, and within 25% four times in five, though small ones can be far off."}, "notes": ["The gradients are for atoms at rest. Vzz is the tensor's principal value of largest size. A coupling is the size of eQVzz/h, for the isotope's tabulated quadrupole moment Q (Stone, IAEA, INDC(NDS)-0833, 2021). A site's number counts its element's sites in the structure's order.", "Spin–orbit coupling is left out, which can move the gradients at and beside In and Te. In our tests it moved some heavy elements' by next to nothing, and Bi's in Bi₂Se₃ by over half.", "The remaining notes are on the crystal's structure and ground state.", "The gap in r²SCAN+rVV10 is typically 20 to 30% too narrow, by our tests.", "With spin–orbit coupling a gap in r²SCAN+rVV10 is usually too narrow, so it needn't be nearer the real one than the gap without."], "caution": "Some of these results are doubtful; see the notes after them.", "values": {"sites": {"Cd": {"Vzz_1e21_V_per_m2": -0.8, "asymmetry": 0.88}, "In1": {"Vzz_1e21_V_per_m2": -1.59, "asymmetry": 0.33, "Vzz_axis": "at 49° to its shortest bond (to Se)", "isotope": "115In", "quadrupole_coupling_size_MHz": 29.7, "highest_NQR_line_MHz": 4.9}, "In2": {"Vzz_1e21_V_per_m2": 2.02, "asymmetry": 0.34, "Vzz_axis": "at 66° to its shortest bond (to Se)", "isotope": "115In", "quadrupole_coupling_size_MHz": 37.6, "highest_NQR_line_MHz": 6.21}, "Te1": {"Vzz_1e21_V_per_m2": -24.3, "asymmetry": 0.52}, "Te2": {"Vzz_1e21_V_per_m2": -23.4, "asymmetry": 0.58}, "Se1": {"Vzz_1e21_V_per_m2": -16.3, "asymmetry": 0.66}, "Se2": {"Vzz_1e21_V_per_m2": -15.6, "asymmetry": 0.65}}}, "structure": {"cell": {"a": 6.041, "b": 6.134, "c": 7.354, "alpha": 113.79, "beta": 113.86, "gamma": 90.06}, "sites": [["Cd", "1a", 0, 0, 0], ["In", "1a", 0.5021, 0.4724, 0.0065], ["In", "1a", 0.7318, 0.2363, 0.5035], ["Te", "1a", 0.1398, 0.6165, 0.7209], ["Te", "1a", 0.916, 0.8482, 0.2852], ["Se", "1a", 0.3674, 0.3867, 0.2704], ["Se", "1a", 0.5946, 0.0911, 0.7382]], "relaxed_in": "r²SCAN+rVV10", "starting_structure": "a calculated one from the Open Quantum Materials Database"}, "ground_state": {"method": "r²SCAN+rVV10", "program": "dft", "energy_above_hull_meV_per_atom": 9, "magnetic_order": "none"}, "notes_on_the_results": {"notes": ["By Löwdin's projections, In1's p orbital along the axis of Vzz holds 0.56 electrons, and the two across it 0.56 each on average; In2's p orbital along the axis of Vzz holds 0.57 electrons, and the two across it 0.55 each on average. These counts move charge from anions to cations, so they compare only between sites with like neighbours, and to about 0.03 electron. In our tests an imbalance of under 0.2 electron followed the gradient poorly.", "Where the asymmetry is near 1, Vzz's sign and axis say little."]}, "run_times": {"this_property": ["r²SCAN+rVV10 single point with electric field gradients (7 atoms, 180 k-points): 23 s on 16 vCPUs (Intel Xeon).", "r²SCAN+rVV10 single point (7 atoms, 180 k-points): 22 s on 16 vCPUs (AMD EPYC).", "Together these used 12 vCPU-minutes."]}}